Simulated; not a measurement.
{"series": "Ions by the loss of Cl from TiClX2, in the gas", "what_changes": "the ligand X", "about": "These values are gathered from the members' own records, and the series may have further members that aren't given here. A pair of members is compared in the methods that have both. The methods disagree on it if two put it in opposite orders, each by more than any stated margin, and it's otherwise too close to tell if one is within that margin. Signs are counted likewise. A percentage is null where the mean size is within the margin. Agreement between methods doesn't show that they're right.", "quantities": [{"quantity": "the threshold at 0 K of dissociative attachment, with the electron on what is lost, in eV", "methods_and_checks": ["A threshold is the least energy that an electron has to bring for the parts at rest, with no barrier or resonance calculated, and a negative one means that the step gives out energy. Single points in PySCF, in a triple-zeta basis with diffuse functions (quadruple zeta for CCSD(T)), on ωB97X-D3(BJ) structures, with a shared spin–orbit shift and, unless the value is vertical, zero-point energy. A member may never have been made. Each ion has the lowest form that any start reached. Other isomers weren't searched for, and may lie lower. Thresholds of attachment aren't checked against measurements."], "members": [{"member": "e⁻ + TiCp2Cl → TiCp2 + Cl⁻ (X = Cp)", "ωB97M-V": 0.64, "PBE0-D3(BJ)": 0.76, "r²SCAN-D4": 0.88, "B2GP-PLYP-D3(BJ)": 0.91}, {"member": "e⁻ + TiH2Cl → TiH2 + Cl⁻ (X = H)", "ωB97M-V": 1.07, "PBE0-D3(BJ)": 1.13, "r²SCAN-D4": 1.23, "B2GP-PLYP-D3(BJ)": 1.2, "CCSD(T)": 1.32}, {"member": "e⁻ + TiF2Cl → TiF2 + Cl⁻ (X = F)", "ωB97M-V": 1.17, "PBE0-D3(BJ)": 1.23, "r²SCAN-D4": 1.35, "B2GP-PLYP-D3(BJ)": 1.25, "CCSD(T)": 1.36}, {"member": "e⁻ + TiClBr2 → TiBr2 + Cl⁻ (X = Br)", "ωB97M-V": 0.72, "PBE0-D3(BJ)": 0.89, "r²SCAN-D4": 1.08, "B2GP-PLYP-D3(BJ)": 0.93, "CCSD(T)": 0.98}, {"member": "e⁻ + TiCl(NH2)2 → Ti(NH2)2 + Cl⁻ (X = NH2, amido)", "ωB97M-V": 1.44, "PBE0-D3(BJ)": 1.48, "r²SCAN-D4": 1.55, "B2GP-PLYP-D3(BJ)": 1.55, "CCSD(T)": 1.63}, {"member": "e⁻ + TiCl(NMe2)2 → Ti(NMe2)2 + Cl⁻ (X = NMe2, dimethylamido)", "ωB97M-V": 1.56, "PBE0-D3(BJ)": 1.54, "r²SCAN-D4": 1.56, "B2GP-PLYP-D3(BJ)": 1.67}, {"member": "e⁻ + TiCl(OH)2 → Ti(OH)2 + Cl⁻ (X = OH, hydroxo)", "ωB97M-V": 1.26, "PBE0-D3(BJ)": 1.3, "r²SCAN-D4": 1.4, "B2GP-PLYP-D3(BJ)": 1.31, "CCSD(T)": 1.41}, {"member": "e⁻ + TiCl(OMe)2 → Ti(OMe)2 + Cl⁻ (X = OMe, methoxo)", "ωB97M-V": 1.31, "PBE0-D3(BJ)": 1.35, "r²SCAN-D4": 1.45, "B2GP-PLYP-D3(BJ)": 1.39, "CCSD(T)": 1.48}], "agreement": {"margin": 0.05, "all methods": {"on_each_member's_sign": {"agree": 8, "disagree": 0}, "on_each_pair's_order": {"agree": 23, "disagree": 0, "too_close_to_tell": 5}}, "PBE0-D3(BJ) against ωB97M-V": {"on_each_member's_sign": {"agree": 8, "disagree": 0}, "on_each_pair's_order": {"agree": 27, "disagree": 0, "too_close_to_tell": 1}, "mean_difference": 0.0638, "mean_absolute_difference_as_percent_of_the_mean_size": 6.0, "mean_absolute_difference_in_changes_between_members_as_percent_of_their_mean_size": 16.7}, "r²SCAN-D4 against ωB97M-V": {"on_each_member's_sign": {"agree": 8, "disagree": 0}, "on_each_pair's_order": {"agree": 25, "disagree": 0, "too_close_to_tell": 3}, "mean_difference": 0.166, "mean_absolute_difference_as_percent_of_the_mean_size": 14.5, "mean_absolute_difference_in_changes_between_members_as_percent_of_their_mean_size": 30.5}, "B2GP-PLYP-D3(BJ) against ωB97M-V": {"on_each_member's_sign": {"agree": 8, "disagree": 0}, "on_each_pair's_order": {"agree": 25, "disagree": 0, "too_close_to_tell": 3}, "mean_difference": 0.13, "mean_absolute_difference_as_percent_of_the_mean_size": 11.3, "mean_absolute_difference_in_changes_between_members_as_percent_of_their_mean_size": 21.6}, "CCSD(T) against ωB97M-V": {"on_each_member's_sign": {"agree": 6, "disagree": 0}, "on_each_pair's_order": {"agree": 12, "disagree": 0, "too_close_to_tell": 3}, "mean_difference": 0.202, "mean_absolute_difference_as_percent_of_the_mean_size": 17.4, "mean_absolute_difference_in_changes_between_members_as_percent_of_their_mean_size": 17.9}}}, {"quantity": "the threshold at 0 K of dissociative ionisation, in eV", "methods_and_checks": ["A threshold is the least energy that an electron has to bring for the parts at rest, with no barrier or resonance calculated, and a negative one means that the step gives out energy. Single points in PySCF, in a triple-zeta basis with diffuse functions (quadruple zeta for CCSD(T)), on ωB97X-D3(BJ) structures, with a shared spin–orbit shift and, unless the value is vertical, zero-point energy. A member may never have been made. Each ion has the lowest form that any start reached. Other isomers weren't searched for, and may lie lower. The check that follows covers only the members that are marked as within it. On 16 measured thresholds of dissociative ionisation (of halomethanes, three hydrides and three carbonyls), ωB97M-V is off by a mean of 0.25 eV (2.1%), which passes the limit of 3% that was set beforehand, as do its trends."], "members": [{"member": "e⁻ + TiCp2Cl → TiCp2⁺ + Cl + 2 e⁻ (X = Cp)", "ωB97M-V": 10.06, "PBE0-D3(BJ)": 10.03, "r²SCAN-D4": 10.18, "B2GP-PLYP-D3(BJ)": 10.09}, {"member": "e⁻ + TiH2Cl → TiH2⁺ (rearranged) + Cl + 2 e⁻ (X = H)", "note": "TiH2⁺ has 1 new H–H contact at a bonding distance (0.77 Å). So this value isn't comparable with an intact ion's. ωB97M-V is 0.40 eV from CCSD(T) for this value, so the main value is unsure.", "ωB97M-V": 11.55, "PBE0-D3(BJ)": 11.5, "r²SCAN-D4": 11.7, "B2GP-PLYP-D3(BJ)": 11.53, "CCSD(T)": 11.95}, {"member": "e⁻ + TiF2Cl → TiF2⁺ + Cl + 2 e⁻ (X = F)", "ωB97M-V": 12.6, "PBE0-D3(BJ)": 12.65, "r²SCAN-D4": 12.79, "B2GP-PLYP-D3(BJ)": 12.65, "CCSD(T)": 12.76}, {"member": "e⁻ + TiClBr2 → TiBr2⁺ + Cl + 2 e⁻ (X = Br)", "ωB97M-V": 12.42, "PBE0-D3(BJ)": 12.38, "r²SCAN-D4": 12.46, "B2GP-PLYP-D3(BJ)": 12.4, "CCSD(T)": 12.5}, {"member": "e⁻ + TiCl(NH2)2 → Ti(NH2)2⁺ + Cl + 2 e⁻ (X = NH2, amido)", "ωB97M-V": 11.35, "PBE0-D3(BJ)": 11.34, "r²SCAN-D4": 11.48, "B2GP-PLYP-D3(BJ)": 11.4, "CCSD(T)": 11.54}, {"member": "e⁻ + TiCl(NMe2)2 → Ti(NMe2)2⁺ + Cl + 2 e⁻ (X = NMe2, dimethylamido)", "ωB97M-V": 10.85, "PBE0-D3(BJ)": 10.78, "r²SCAN-D4": 10.9, "B2GP-PLYP-D3(BJ)": 10.83}, {"member": "e⁻ + TiCl(OMe)2 → Ti(OMe)2⁺ + Cl + 2 e⁻ (X = OMe, methoxo)", "ωB97M-V": 11.25, "PBE0-D3(BJ)": 11.25, "r²SCAN-D4": 11.36, "B2GP-PLYP-D3(BJ)": 11.23, "CCSD(T)": 11.37}], "agreement": {"margin": 0.05, "all methods": {"on_each_member's_sign": {"agree": 7, "disagree": 0}, "on_each_pair's_order": {"agree": 21, "disagree": 0}}, "PBE0-D3(BJ) against ωB97M-V": {"on_each_member's_sign": {"agree": 7, "disagree": 0}, "on_each_pair's_order": {"agree": 21, "disagree": 0}, "mean_difference": -0.0214, "mean_absolute_difference_as_percent_of_the_mean_size": 0.3, "mean_absolute_difference_in_changes_between_members_as_percent_of_their_mean_size": 4.4}, "r²SCAN-D4 against ωB97M-V": {"on_each_member's_sign": {"agree": 7, "disagree": 0}, "on_each_pair's_order": {"agree": 21, "disagree": 0}, "mean_difference": 0.113, "mean_absolute_difference_as_percent_of_the_mean_size": 1.0, "mean_absolute_difference_in_changes_between_members_as_percent_of_their_mean_size": 6.1}, "B2GP-PLYP-D3(BJ) against ωB97M-V": {"on_each_member's_sign": {"agree": 7, "disagree": 0}, "on_each_pair's_order": {"agree": 21, "disagree": 0}, "mean_difference": 0.00714, "mean_absolute_difference_as_percent_of_the_mean_size": 0.3, "mean_absolute_difference_in_changes_between_members_as_percent_of_their_mean_size": 3.6}, "CCSD(T) against ωB97M-V": {"on_each_member's_sign": {"agree": 5, "disagree": 0}, "on_each_pair's_order": {"agree": 10, "disagree": 0}, "mean_difference": 0.19, "mean_absolute_difference_as_percent_of_the_mean_size": 1.6, "mean_absolute_difference_in_changes_between_members_as_percent_of_their_mean_size": 18.8}}}, {"quantity": "the threshold at 0 K of dissociative attachment, with the electron on what remains, in eV", "methods_and_checks": ["A threshold is the least energy that an electron has to bring for the parts at rest, with no barrier or resonance calculated, and a negative one means that the step gives out energy. Single points in PySCF, in a triple-zeta basis with diffuse functions (quadruple zeta for CCSD(T)), on ωB97X-D3(BJ) structures, with a shared spin–orbit shift and, unless the value is vertical, zero-point energy. A member may never have been made. Each ion has the lowest form that any start reached. Other isomers weren't searched for, and may lie lower. Thresholds of attachment aren't checked against measurements."], "members": [{"member": "e⁻ + TiH2Cl → TiH2⁻ + Cl (X = H)", "note": "The doublet of TiH2⁻ lies too close to its quartet to be sure of its spin.", "ωB97M-V": 4.11, "PBE0-D3(BJ)": 3.99, "r²SCAN-D4": 4.12, "B2GP-PLYP-D3(BJ)": 4.2, "CCSD(T)": 4.25}, {"member": "e⁻ + TiF2Cl → TiF2⁻ + Cl (X = F)", "ωB97M-V": 3.68, "PBE0-D3(BJ)": 3.91, "r²SCAN-D4": 4.09, "B2GP-PLYP-D3(BJ)": 3.78, "CCSD(T)": 3.78}, {"member": "e⁻ + TiClBr2 → TiBr2⁻ + Cl (X = Br)", "note": "The methods disagree on the spin of TiBr2⁻: in CCSD(T) the doublet, at the neutral's structure, is 0.09 eV below the relaxed quartet that is given, in electronic energy. The methods disagree on the spin of TiBr2⁻: the doublet is lower in ωB97M-V, by up to 0.08 eV. The relaxed TiBr2⁻ is taken as the quartet in every method.", "ωB97M-V": 2.9, "PBE0-D3(BJ)": 2.92, "r²SCAN-D4": 3.12, "B2GP-PLYP-D3(BJ)": 3.09, "CCSD(T)": 3.19}, {"member": "e⁻ + TiCl(NH2)2 → Ti(NH2)2⁻ + Cl (X = NH2, amido)", "note": "In the reference determinant of CCSD(T), Ti(NH2)2⁻ is a mixture of spins (⟨S²⟩ is 1.18, against 0.75 for a pure doublet), which makes CCSD(T) and B2GP-PLYP-D3(BJ) less sure.", "ωB97M-V": 4.61, "PBE0-D3(BJ)": 4.68, "r²SCAN-D4": 4.85, "B2GP-PLYP-D3(BJ)": 4.77, "CCSD(T)": 4.62}, {"member": "e⁻ + TiCl(NMe2)2 → Ti(NMe2)2⁻ + Cl (X = NMe2, dimethylamido)", "note": "In the reference determinant of B2GP-PLYP-D3(BJ), Ti(NMe2)2⁻ is a mixture of spins (⟨S²⟩ is 1.41, against 0.75 for a pure doublet), which makes B2GP-PLYP-D3(BJ) less sure.", "ωB97M-V": 4.75, "PBE0-D3(BJ)": 4.81, "r²SCAN-D4": 4.95, "B2GP-PLYP-D3(BJ)": 5.0}, {"member": "e⁻ + TiCl(OMe)2 → Ti(OMe)2⁻ + Cl (X = OMe, methoxo)", "note": "In the reference determinant of B2GP-PLYP-D3(BJ), Ti(OMe)2⁻ is a mixture of spins (⟨S²⟩ is 1.08, against 0.75 for a pure doublet), which makes B2GP-PLYP-D3(BJ) less sure.", "ωB97M-V": 4.32, "PBE0-D3(BJ)": 4.48, "r²SCAN-D4": 4.68, "B2GP-PLYP-D3(BJ)": 4.51, "CCSD(T)": 4.42}], "agreement": {"margin": 0.05, "all methods": {"on_each_member's_sign": {"agree": 6, "disagree": 0}, "on_each_pair's_order": {"agree": 14, "disagree": 0, "too_close_to_tell": 1}}, "PBE0-D3(BJ) against ωB97M-V": {"on_each_member's_sign": {"agree": 6, "disagree": 0}, "on_each_pair's_order": {"agree": 15, "disagree": 0}, "mean_difference": 0.07, "mean_absolute_difference_as_percent_of_the_mean_size": 2.7, "mean_absolute_difference_in_changes_between_members_as_percent_of_their_mean_size": 17.8}, "r²SCAN-D4 against ωB97M-V": {"on_each_member's_sign": {"agree": 6, "disagree": 0}, "on_each_pair's_order": {"agree": 14, "disagree": 0, "too_close_to_tell": 1}, "mean_difference": 0.24, "mean_absolute_difference_as_percent_of_the_mean_size": 5.9, "mean_absolute_difference_in_changes_between_members_as_percent_of_their_mean_size": 20.4}, "B2GP-PLYP-D3(BJ) against ωB97M-V": {"on_each_member's_sign": {"agree": 6, "disagree": 0}, "on_each_pair's_order": {"agree": 15, "disagree": 0}, "mean_difference": 0.163, "mean_absolute_difference_as_percent_of_the_mean_size": 4.0, "mean_absolute_difference_in_changes_between_members_as_percent_of_their_mean_size": 9.0}, "CCSD(T) against ωB97M-V": {"on_each_member's_sign": {"agree": 5, "disagree": 0}, "on_each_pair's_order": {"agree": 10, "disagree": 0}, "mean_difference": 0.128, "mean_absolute_difference_as_percent_of_the_mean_size": 3.3, "mean_absolute_difference_in_changes_between_members_as_percent_of_their_mean_size": 14.8}}}]}